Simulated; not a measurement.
{"formula": "TlAs2O6", "space_group": "P-31m", "property": "lattice thermal conductivity", "of": {"temperature_K": 600}, "method": {"name": "the phonons' Boltzmann equation with three-phonon, four-phonon and isotope scattering, and wave-like tunnelling between branches, on forces from r²SCAN", "program": "The DFT code, phono3py 4.13 and FourPhonon 1.3, with our own scripts for the force constants", "known_error": "In our test of r²SCAN near 300 K on 44 crystals that are bonded in three dimensions, it lay typically 13% above single crystals' measured values and 50% above polycrystals', and one in ten was off by a factor of 2."}, "notes": ["The crystal is taken as perfectly ordered, and any mixing of its elements on one kind of site, as in a solid solution, would usually lower the conductivity, and greatly if their masses differ widely.", "The conductivity is a mean over directions, for the perfect lattice as it is at 0 K, whether or not that survives to this temperature.", "The force constants were fitted to the forces in 78 randomly displaced supercells, with Born charges found by perturbation theory with r²SCAN.", "The strongest bonds set the cubic forces' share, which says little of a loosely held atom.", "The carriers' medians are weighted by the heat that each mode carries, and that of the free path needn't be the product of the other two. These medians follow whichever modes still carry the heat, so more scattering can raise them.", "The carriers' speed along a direction is only its part that way, and the figures that name no direction are of the mean.", "Branches are counted from the lowest at each wavevector.", "The phonons' mesh has 405 wavevectors, and a listed mode's share of the heat is that of all its equivalent wavevectors together. The modes nearest Γ also stand for the longer waves that the mesh misses, so their shares, and those of the lowest frequencies, depend on the mesh.", "Tunnelling between branches is in the conductivity, and is left out of the shares of the heat and of the medians.", "An element's sites are numbered in the order in which the structure lists them.", "Wavevectors q are in the reciprocal axes of the conventional cell.", "The vibrations are calculated without spin–orbit coupling, which can shift them with such heavy atoms.", "The remaining notes are on the crystal's structure and ground state.", "The gap in r²SCAN is typically 20 to 30% too narrow, by our tests."], "structure": {"cell": {"a": 4.868, "c": 11.154}, "sites": [["Tl", "1a", 0, 0, 0], ["Tl", "1b", 0, 0, 0.5], ["As", "4h", "1/3", "2/3", 0.2201], ["O", "6k", 0.3749, 0, 0.1227], ["O", "6k", 0.3809, 0, 0.6935]], "relaxed_in": "r²SCAN", "starting_structure": "a calculated one from the Open Quantum Materials Database"}, "values": {"conductivity_W_per_m_K": 3.0, "conductivity_by_axis_W_per_m_K": {"a": 4.2, "b": 4.2, "c": 0.57}, "isotopically_pure_conductivity_W_per_m_K": 3.0, "conductivity_in_100_nm_grains_W_per_m_K": 2.8, "conductivity_by_axis_within_one_100_nm_grain_W_per_m_K": {"a": 3.9, "b": 3.9, "c": 0.48}, "frequency_below_which_heat_is_carried_in_100_nm_grains_cm-1": {"50%": 148, "90%": 366}, "percent_of_heat_by_the_lowest_three_branches_in_100_nm_grains": 10, "lattice_thermal_diffusivity_mm2_per_s": 1.0, "isochoric_heat_capacity_MJ_per_m3_K": 2.95, "heat_carriers": {"median_free_path_nm": 5.6, "median_speed_km_per_s": 2.4, "median_lifetime_ps": 1.6, "percent_of_heat_capacity_that_carries_half_the_heat": 4.2}, "heat_carriers_along_the_best_direction": {"median_speed_km_per_s": 2.1, "median_lifetime_ps": 1.6, "percent_of_heat_capacity_that_carries_half_the_heat": 2.6}, "heat_carriers_along_the_worst_direction": {"median_speed_km_per_s": 1.8, "median_lifetime_ps": 11, "percent_of_heat_capacity_that_carries_half_the_heat": 0.09}, "frequency_below_which_heat_is_carried_cm-1": {"50%": 134, "90%": 363}, "percent_of_heat_by_frequency_cm-1": {"0 to 50": 13, "50 to 100": 21, "100 to 150": 19, "150 to 200": 11, "200 to 250": 13, "250 to 300": 2, "300 to 350": 6, "350 to 400": 7, "400 to 450": 1, "450 to 500": 1, "over 500": 5}, "percent_of_heat_by_branch": {"1": 6, "2": 5, "3": 2, "4": 5, "5": 10, "6": 4, "7 to 54": 68}, "modes_that_carry_the_most_heat": [{"branch": 5, "at": "q = (1/9, 0, 0)", "equivalent_wavevectors": 6, "frequency_cm-1": 60, "speed_km_per_s": 4.2, "lifetime_ps": 7.8, "percent_of_heat": 3.1}, {"branch": 1, "at": "q = (1/9, 0, 1/5)", "equivalent_wavevectors": 12, "frequency_cm-1": 25, "speed_km_per_s": 2.2, "lifetime_ps": 12, "percent_of_heat": 2.0}, {"branch": 1, "at": "q = (1/9, 0, 0)", "equivalent_wavevectors": 6, "frequency_cm-1": 18, "speed_km_per_s": 2.3, "lifetime_ps": 18, "percent_of_heat": 2.0}, {"branch": 2, "at": "q = (1/9, 0, 1/5)", "equivalent_wavevectors": 12, "frequency_cm-1": 29, "speed_km_per_s": 2.1, "lifetime_ps": 12, "percent_of_heat": 1.9}, {"branch": 2, "at": "q = (1/9, 0, 0)", "equivalent_wavevectors": 6, "frequency_cm-1": 27, "speed_km_per_s": 2.3, "lifetime_ps": 15, "percent_of_heat": 1.8}, {"branch": 5, "at": "q = (1/9, 0, 1/5)", "equivalent_wavevectors": 12, "frequency_cm-1": 58, "speed_km_per_s": 2.5, "lifetime_ps": 5.3, "percent_of_heat": 1.2}, {"branch": 3, "at": "q = (0, 0, 1/5)", "equivalent_wavevectors": 2, "frequency_cm-1": 23, "speed_km_per_s": 3.7, "lifetime_ps": 16, "percent_of_heat": 1.1}, {"branch": 8, "at": "q = (1/9, 0, 1/5)", "equivalent_wavevectors": 12, "frequency_cm-1": 93, "speed_km_per_s": 4.5, "lifetime_ps": 2.0, "percent_of_heat": 1.0}], "heat_capacity_weighted_anharmonic_linewidth_percent_of_frequency": 3.1, "cubic_forces_at_classical_thermal_displacements_percent_of_harmonic": 16, "four_phonon_percent_of_heat_carrying_phonons_scattering": 9, "tunnelling_percent_of_conductivity": 16}, "ground_state": {"method": "r²SCAN", "program": "dft", "energy_above_hull_meV_per_atom": 0, "magnetic_order": "none"}, "notes_on_the_results": {"notes": ["The conductivity would be 10% higher without four-phonon scattering, and 2% lower in the relaxation-time approximation.", "Our own correction for the longest sound waves, which phono3py's mesh samples poorly, gives 5% of the conductivity.", "The grains' walls are taken to scatter every phonon. The conductivity in grains includes 0.48 W/(m K) of tunnelling, which was calculated again with the walls' scattering added to the modes' widths. The values by axis within one grain include tunnelling.", "Tunnelling isn't calculated again for the mean values without four-phonon scattering and with one isotope of each element, but is held at 0.48 W/(m K).", "By the fitted force constants, the lowest optical mode at Γ is 40 cm⁻¹, moving the atoms mostly perpendicular to c, with 86% of its kinetic energy on Tl (77% on Tl2); and the lowest mode of the waves that double the cell, at A, is 21 cm⁻¹, moving the atoms mostly perpendicular to c, with 41% of its kinetic energy on As, 32% on Tl (32% on Tl1) and 27% on O (13% on O1 and 13% on O2). Under 40 cm⁻¹ the fit can be off by tens of cm⁻¹, and can hide a weak instability. A mode can be low because its atoms are heavy, so these shares needn't show which atom is held most loosely.", "A separate calculation of its harmonic spectrum, by frozen waves, found no imaginary mode at its own wavevectors."]}, "run_times": {"this_property": ["Drawing of randomly displaced supercells: 2 s on 4 vCPUs (AMD EPYC).", "r²SCAN single point, 82 runs: from 8 s (54 atoms, 2×2×2 k-mesh) to 27 s (90 atoms, 12 k-points) on 16 vCPUs (AMD EPYC), summing to 21 min.", "r²SCAN DFPT permittivity and Born charges with their ground state (18 atoms, 75 k-points, further k-points of its own for the field's response): 50 s on 16 vCPUs (AMD EPYC).", "phono3py and FourPhonon, phonon Boltzmann transport with three-phonon scattering and randomly sampled four-phonon processes, after a fit of force constants to given forces (18 atoms, 405 three-phonon q-points): 3.6 min on 16 vCPUs (AMD EPYC).", "Together these used 6.7 vCPU-hours."]}}